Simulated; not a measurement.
{"film": "amorphous In–Ga oxide (In:Ga = 1:1)", "defect": "an oxygen vacancy", "method": "Plane-wave PAW DFT in VASP 6.6.1, with the potentials In_d, Ga_d_GW, Zn, O and H, at 450 eV, in a periodic amorphous cell of about 72 metal atoms, made self-consistent at the one k-point (¼, ¼, ¼). Each run begins with a rough one in PBEsol, which in a charged cell gives a BRMIX warning, as it starts from neutral atoms. Every run is a single point at a structure that r²SCAN relaxed in our DFT code, in a cell that a learned potential had quenched. A defect's structure is a minimum from a search about one site. It needn't be the lowest there, nor its charge the stable one. The cell has one defect for about 100 O, and a uniform background cancels any charge. Its O are matched to the perfect film's by the least movement, which also names any vacant site, and a distance from the defect is from the nearest of that site and its H. r²SCAN and LAK are meta-GGAs, and HSE06 is a screened hybrid. A quadrupole coupling, as NMR sees it, is C_Q = eQV_zz/h, where V_zz is the largest principal value in size of the electric field gradient at the nucleus, with the atoms at rest and no spin. η is that tensor's asymmetry, from 0 to 1, and near 1 the sign of C_Q means little. Q is 2.85783 for ²H, −25.58 for ¹⁷O, 772 for ¹¹⁵In, 107 for ⁷¹Ga and 122 for ⁶⁷Zn, in mb (Pyykkö, Mol. Phys. 116, 1328, 2018), the last good to 8%. The cores are frozen, so their polarisation is left out. The atoms described are any H, any hydroxyl's O, the nearest metal to any H on metal and, where electrons are trapped, the nearby metal or pair of metals whose spheres gain most s electrons in r²SCAN. Beside an H, those must also match the metals that hold the electrons in our DFT code. If that leaves no O or no metal, the most changed one is added, which is that within 4 Å whose 1s level the defect moves most, up or down. In, Ga and Zn count as bonded to O within 2.65, 2.35 and 2.5 Å, and to H within 2.45, 2.2 and 2.25, and H to O within 1.3.", "film's_making": "The film is modelled by 8 cubic, periodic and stoichiometric cells of 180 atoms, with no surface and no hydrogen of their own. A learned potential cooled each from a melt, at 10 K/ps from 1,900 to 700 K, at no pressure. r²SCAN relaxed the cells to zero pressure, though a cube keeps a shear stress of about 1 GPa, and aged them: it put a vacancy (neutral, and +2) or a proton at each O, or a hydride beside each metal atom, relaxed, undid that and relaxed again, and kept any form that was over 0.04 eV lower with no O–O or metal–metal bond. A wider search can still find lower ones. A sputtered or ALD film isn't made so, and its structure may differ.", "known_errors": "Against PySCF's r²SCAN with all electrons in 11 small molecules, the gradients at In, Ga and Zn were on average 10 to 12% too small with the usual potentials, and 2 to 4% with semicore ones, which free the next s and p shells. With either they were about 4% too small at O, and 3% too large at H. In four cells of amorphous InGaZnO₄, semicore potentials raised In's by 10%, Ga's by 9% and Zn's by 4%. No value here is corrected for that. In five defects' cells with the usual potentials, a cutoff of 600 eV or four k-points moved an element's in r²SCAN by under 1% on average. No larger cell was tried, and no second code has repeated a film.", "lab_check": "Against seven measured couplings of Zn, Ga and O in crystalline oxides and hydroxides, r²SCAN's median miss was 20%, which misses our bar of 15%, LAK's 20% and HSE06's 18%. r²SCAN's were 20 to 26% too small at three Ga, 43% at the one Zn, and up to 17% too large at three O. With semicore potentials, which we tried afterwards, its median miss was 18%. We found none at In or H, or in a film.", "series": "Quadrupole couplings: oxygen vacancies in amorphous In–Ga oxide (In:Ga = 1:1)", "cell": {"name": "cell 6, site 109", "atoms_with_no_defect": "In36 Ga36 O108", "side_Å": 13.23, "film's_density_g/cm³": 6.02}, "charge": "+2", "metals_about_the_vacant_site_in_the_perfect_film": "InGa2", "atoms_within_4_Å_of_the_defect_or_described_below,_by_their_numbers_in_this_cell,_xyz_in_Å": "the vacant site: 0.00 0.00 0.00; O 128: 1.82 -0.06 -1.28; O 120: -0.41 1.33 -1.75; In 12: -0.10 -0.77 -2.10; Ga 63: -1.50 1.54 1.17; O 173: -2.02 -0.17 1.55; Ga 48: 2.55 -1.16 -0.05; O 89: -1.70 -1.94 -1.17; In 31: 1.34 2.32 -0.99; O 162: -0.25 2.93 0.45; O 75: 1.77 -2.01 1.42; In 4: -2.97 -1.60 0.47; O 83: 1.23 0.05 3.23; O 74: -2.71 2.20 -0.05; O 169: -1.39 2.05 2.89; O 93: 3.65 -0.22 1.08; O 144: 0.84 -2.56 -2.72; O 166: -1.32 -0.11 -3.71; Ga 56: -1.43 1.89 -3.20; Ga 51: 2.80 -0.91 2.71", "about_this_form": ["The film doesn't go back once this defect is undone, so its changes include a lasting rearrangement."], "nuclei": [{"nucleus": "¹⁷O of atom 162", "is": "the most changed O within 4 Å", "neighbours_(and_how_many_O_each_metal_has)": "Ga at 1.96 Å (4 O), Ga at 2.00 Å (4 O), In at 2.15 Å (5 O), In at 2.23 Å (6 O)", "from_the_defect_Å": 2.98, "in_the_perfect_film": "Ga at 1.88 Å (4 O), In at 2.08 Å (5 O), In at 2.18 Å (5 O)", "moved_from_there_Å": 0.22, "in_the_perfect_film_in_r²SCAN": {"C_Q_MHz": 2.73, "η": 0.51}, "C_Q_MHz": {"r²SCAN": 1.71, "LAK": 1.79, "HSE06": 1.64}, "η": {"r²SCAN": 0.48, "LAK": 0.55, "HSE06": 0.43}}, {"nucleus": "⁷¹Ga of atom 63", "is": "the most changed metal within 4 Å", "neighbours": "O at 1.80, 1.83, 1.84 and 2.00 Å; nearest metal Ga at 2.77 Å", "from_the_defect_Å": 2.45, "in_the_perfect_film": "O at 1.85, 1.85, 1.89 and 1.90 Å; nearest metal Ga at 3.00 Å", "moved_from_there_Å": 0.68, "in_the_perfect_film_in_r²SCAN": {"C_Q_MHz": -14.5, "η": 0.71}, "C_Q_MHz": {"r²SCAN": 35.2, "LAK": 35.2, "HSE06": 36.6}, "η": {"r²SCAN": 0.2, "LAK": 0.2, "HSE06": 0.19}}], "other_atoms_within_4_Å": {"columns": "the atom (and its neighbours), its distance from the defect in Å, C_Q in MHz in the perfect film in r²SCAN, the same here in r²SCAN, LAK and HSE06, and η here in r²SCAN", "rows": ["O 128 (In2Ga2) 2.23 -3.86 -2.63 -2.50 -2.71 0.77", "O 120 (In2Ga) 2.24 5.34 4.35 4.13 4.53 0.53", "In 12 (6 O) 2.24 236 219 216 229 0.59", "O 173 (In2Ga) 2.55 5.96 5.49 5.16 5.66 0.85", "Ga 48 (4 O) 2.80 26.3 19.6 19.7 20.3 0.82", "O 89 (In3) 2.83 -3.90 5.06 4.56 5.42 0.44", "In 31 (6 O, was 5 O) 2.85 422 292 288 305 0.36", "O 75 (InGa2) 3.03 4.97 4.39 4.07 4.50 0.39", "In 4 (5 O, was 4 O) 3.41 329 285 281 303 0.62", "O 83 (Ga3) 3.45 3.97 4.58 4.29 4.68 0.41", "O 74 (InGa2) 3.49 5.54 4.94 4.54 5.17 0.35", "O 169 (InGa2) 3.81 -6.01 -4.93 -4.62 -5.09 0.64", "O 93 (Ga3) 3.81 5.17 4.94 4.59 5.14 0.57", "O 144 (In2Ga) 3.83 5.20 4.96 4.49 5.27 0.06", "O 166 (In2Ga2, was InGa2) 3.94 4.11 -2.14 -1.99 -2.23 0.91", "Ga 56 (5 O, was 4 O) 3.98 -27.6 -19.2 -19.4 -20.0 0.79", "Ga 51 (6 O) 4.00 -22.0 17.3 17.4 17.8 0.63"]}, "run_times": ["r²SCAN ground state, with core levels and field gradients, in VASP, 2 runs (179 to 180 atoms): 664 to 976 s each on 16 vCPUs (AMD EPYC).", "LAK ground state, with core levels and field gradients, in VASP (179 atoms): 891 s on 16 vCPUs (AMD EPYC).", "HSE06 ground state, with core levels and field gradients, in VASP (179 atoms): 2,614 s on 16 vCPUs (AMD EPYC)."]}